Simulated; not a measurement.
{"formula": "Tl6OsF12", "space_group": "P-1", "property": "relaxed structure and formation energy", "method": {"name": "r²SCAN", "program": "our DFT code", "known_error": "On oxides and halides in our tests, it missed measured formation enthalpies by 0.07 eV per atom and volumes by 1% on average. Its competing phases and elements may have used any of our builds. Put on one zero, their energies agreed within 0.13 meV per atom in nine of ten, but about one magnetic run in fifty ended in another state."}, "notes": ["The values with spin–orbit coupling rest on a further run, with no atom moved and the spins started along c. All the others leave it out. In our tests on six compounds, our DFT code and VASP differed by 0.01 eV per atom on average in the coupling's effect on the formation energy.", "The hull is built from a list of measured and predicted phases of these elements, in the same method. Most of those were relaxed by a learned potential and then loosely by DFT, which in a few left the potential's cell as it was.", "In our tests the cohesive energies of 22 transition metals missed by 0.4 eV per atom on average, and a compound carries its elements' errors in proportion.", "Without spin–orbit coupling, which lowers free atoms of Tl, Pb, Bi and Po, the cohesive energy is too high.", "A label such as Tl1 counts that element's sites, in the structure's order.", "The formation energy is relative to hcp Tl, hcp Os and F₂ molecules.", "Our list of phases has no other structure of this formula, so none was compared.", "With spin–orbit coupling a gap in r²SCAN is usually too narrow, so it needn't be nearer the real one than the gap without.", "The magnetic orders were compared without spin–orbit coupling, which is strong on Os, and can change which is lowest.", "r²SCAN can choose the wrong magnetic order, or give one to a crystal that really has none."], "caution": "Some of these results are doubtful; see the notes after them.", "structure": {"cell": {"a": 6.879, "b": 7.622, "c": 14.944, "alpha": 97.96, "beta": 103.24, "gamma": 97.31}, "sites": [["Tl", "2i", 0.0639, 0.3121, 0.333], ["Tl", "2i", 0.1479, 0.33, 0.8318], ["Tl", "2i", 0.163, 0.8278, 0.4341], ["Tl", "2i", 0.2033, 0.8728, 0.9458], ["Tl", "2i", 0.3001, 0.4907, 0.0942], ["Tl", "2i", 0.3892, 0.3429, 0.5914], ["Os", "2i", 0.4533, 0.0857, 0.2687], ["F", "2i", 0.0046, 0.2956, 0.9685], ["F", "2i", 0.0198, 0.3705, 0.1951], ["F", "2i", 0.0443, 0.1611, 0.4434], ["F", "2i", 0.1167, 0.477, 0.6486], ["F", "2i", 0.1678, 0.0412, 0.2736], ["F", "2i", 0.2601, 0.8743, 0.7355], ["F", "2i", 0.2755, 0.5011, 0.4508], ["F", "2i", 0.3495, 0.5971, 0.9452], ["F", "2i", 0.3727, 0.1073, 0.1417], ["F", "2i", 0.4122, 0.3345, 0.3063], ["F", "2i", 0.4712, 0.9309, 0.6014], ["F", "2i", 0.479, 0.8356, 0.2362]], "relaxed_in": "r²SCAN", "before_relaxation": {"source": "a calculated one from the Alexandria database", "space_group": "R-3", "cell": {"a": 11.691, "c": 11.031}, "sites": [["Tl", "18f", 0.0325, 0.2417, 0.6345], ["Os", "3a", 0, 0, 0], ["F", "18f", 0.0333, 0.1484, 0.9007], ["F", "18f", 0.0332, 0.2146, 0.4021]]}}, "values": {"formation_energy_eV_per_atom": -1.946, "energy_above_hull_meV_per_atom": 56, "cohesive_energy_eV_per_atom": 3.59, "band_gap_eV": 0.89, "gap_is_direct": false, "least_direct_gap_eV": 0.91, "density_g_per_cm3": 7.33, "volume_Å3_per_atom": 19.61, "magnetic_order": "ferromagnetic", "kind_of_order_is_decided_in_this_method": false, "net_moment_μB_per_formula_unit": 2.0, "formation_energy_with_spin_orbit_eV_per_atom": -1.892, "band_gap_with_spin_orbit_eV": 0.69, "dimensions_of_bonding": 3, "is_polar": false, "nearest_neighbours_Å": {"Os–F": 1.89, "Tl–F": 2.13}, "neighbours": {"Tl1": "7 F at 2.13 to 2.51 Å", "Tl2": "3 F (2 at 2.49 and 1 at 2.72 Å) [distorted TlF₃ trigonal pyramid; 1 more F at 3.07 Å]", "Tl3": "5 F at 2.56 to 2.82 Å [2 more F at 3.08 to 3.11 Å]", "Tl4": "3 F (1 at 2.44, 1 at 2.48 and 1 at 2.63 Å) [distorted TlF₃ trigonal pyramid; 1 more F at 3.10 Å]", "Tl5": "6 F at 2.55 to 3.06 Å [1 more F at 3.17 Å]", "Tl6": "5 F at 2.50 to 2.89 Å [1 more F at 3.09 Å]", "Os": "6 F at 1.89 to 1.98 Å [OsF₆ octahedron, angles 80 to 101°]", "F1": "4 Tl (3 at 2.48 to 2.56 and 1 at 2.88 Å)", "F2 and F3": "4 Tl (1 at 2.13 to 2.16 and 3 at 2.56 to 2.89 Å)", "F4": "3 Tl (1 at 2.18, 1 at 2.50 and 1 at 2.76 Å)", "F5 and F6": "1 Os at 1.97 Å and 1 Tl at 2.39 to 2.40 Å (Os–F–Tl 111 to 144°)", "F7": "4 Tl (1 at 2.21 and 3 at 2.58 to 2.73 Å)", "F8": "4 Tl at 2.44 to 2.75 Å", "F9": "1 Os at 1.89 Å", "F10": "1 Os at 1.98 Å and 2 Tl at 2.51 and 2.72 Å", "F11": "1 Os at 1.92 Å and 1 Tl at 2.82 Å (Os–F–Tl 145°)", "F12": "1 Os at 1.94 Å and 2 Tl at 3.06 and 3.09 Å"}, "shortest_distances_of_other_pairs_Å": {"Tl–Tl": 3.57, "Tl–Os": 3.6}, "lowest_mixture_of_other_formulas": [{"formula": "TlOsF6", "space_group": "R-3", "share_of_atoms": 0.421, "formation_energy_eV_per_atom": -2.106, "structure_is_from": "our own calculations"}, {"formula": "TlF", "space_group": "Pbcm", "share_of_atoms": 0.368, "formation_energy_eV_per_atom": -1.882, "structure_is_from": "the Materials Project"}, {"formula": "Tl3F5", "space_group": "Pnma", "share_of_atoms": 0.21, "formation_energy_eV_per_atom": -2.007, "structure_is_from": "Alexandria"}], "energy_above_that_mixture_meV_per_atom": 56}, "notes_on_the_results": {"notes": ["DFT reaches this structure both by itself and after a learned potential has taken the relaxation's first steps. No distortion of lower symmetry was looked for, except any that an order of spins or orbitals brings, so the crystal may be unstable against one.", "The crystal's relaxation began in space group R-3 with 19 atoms in the primitive cell, and didn't keep that symmetry.", "Through its 3 to 7 F, each Tl shares edges with 3 to 6 Tl and 0 to 1 Os, and corners with 3 to 6 Tl and 0 to 1 Os. Through its 6 F, Os shares an edge with 1 Tl, and corners with 4 Tl.", "The magnetic order is undecided, since the lowest states are too close to rank with confidence.", "The band gap is indirect, from Γ to the zone-boundary point k = (0, 0.5, 0). Both edges of the gap belong to the minority spin. The least direct gap within one spin lies at the zone-boundary point k = (0, 0.5, 0). Here k is in the reciprocal axes of the conventional cell.", "Its band edges weren't searched for again with spin–orbit coupling, so its gap with that may be too wide.", "Without a U, the gap in r²SCAN of a compound with moments on an open d shell can be several times too narrow."]}, "run_times": {"relaxation_and_ground_state": ["The learned potential PET-MAD, first guess at the structure, which DFT may not use (19 atoms): 22 s on 4 vCPUs (AMD EPYC).", "Our DFT code, r²SCAN single point, 3 runs (19 atoms): from 16 s (54 k-points, light settings) to 30 s (3×3×3 k-mesh, spin-polarised) on 4 vCPUs (Intel Xeon), summing to 69 s.", "Our DFT code, r²SCAN single point, 16 runs (spin-polarised): from 4 s (19 atoms, 54 k-points, light settings) to 70 s (76 atoms, 16 k-points, light settings) on 16 vCPUs, summing to 7.1 min.", "Our DFT code, r²SCAN relaxation, 12 runs (spin-polarised): from 25 s (19 atoms, 120 k-points, 2 steps) to 8.2 min (38 atoms, 140 k-points, 28 steps) on 16 vCPUs, summing to 23 min.", "Our DFT code, r²SCAN relaxation (76 atoms, 128 k-points, spin-polarised, 2 steps): 9.2 min on 32 vCPUs (Intel Xeon).", "Our DFT code, r²SCAN relaxation, unconverged, 2 runs (spin-polarised, 30 steps): 7.7 min (19 atoms, 120 k-points) and 24 min (76 atoms, 30 k-points) on 16 vCPUs (Intel Xeon).", "Our DFT code, r²SCAN single point with band energies, 3 runs (38 atoms, spin-polarised): from 46 s (60 k-points, bands at 32 k-points) to 1.9 min (60 k-points, bands at 135 k-points) on 16 vCPUs, summing to 3.9 min.", "Our DFT code, r²SCAN+SOC single point with band energies (38 atoms, 24 k-points, bands at 17 k-points): 2.4 min on 16 vCPUs (Intel Xeon).", "Together these used 23 vCPU-hours."]}}